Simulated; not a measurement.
{"formula": "V12Sn3P", "space_group": "Pmmm", "property": "a calculation that gave no result", "of": {"calculation": "small strains"}, "method": {"name": "small strains, for the crystal as relaxed in r²SCAN", "program": "The DFT code for the ground state"}, "notes": ["The remaining notes are on the crystal's structure and ground state.", "r²SCAN can give a metal moments that are too large, or that the real one lacks, and can choose the wrong order."], "caution": "The crystal's structure or ground state is in some doubt; see the notes after the results.", "structure": {"cell": {"a": 4.865, "b": 4.875, "c": 9.814}, "sites": [["V", "2m", 0, 0.2465, 0], ["V", "2n", 0, 0.2664, 0.5], ["V", "2s", 0.5, 0, 0.1259], ["V", "2s", 0.5, 0, 0.3844], ["V", "4x", 0.2621, 0.5, 0.2688], ["Sn", "1f", 0.5, 0.5, 0], ["Sn", "2q", 0, 0, 0.2535], ["P", "1h", 0.5, 0.5, 0.5]], "relaxed_in": "r²SCAN", "starting_structure": "a calculated one, made by putting other elements into a structure from the Materials Project or the Crystallography Open Database and relaxing it with the learned potential PET-OMat"}, "ground_state": {"method": "r²SCAN", "program": "dft", "energy_above_hull_meV_per_atom": 61, "magnetic_order": "antiferromagnetic"}, "notes_on_the_results": {"notes": ["A strained cell's electrons did not reach self-consistency.", "The remaining notes are on the crystal's structure and ground state.", "In its magnetic order, a distortion strains the crystal by up to 0.7% and shifts atoms by up to 0.07 Å, which is averaged out in the structure that is given."]}, "run_times": {"this_calculation": ["r²SCAN relaxation in a fixed cell for the elastic constants, 8 runs (16 atoms, 605 k-points, spin-polarised): from 4.2 min (4 steps) to 16 min (7 steps) on 16 vCPUs (Intel Xeon), summing to 60 min.", "r²SCAN relaxation in a fixed cell for the elastic constants, 8 runs (16 atoms, 605 k-points, spin-polarised): from 38 min (7 steps) to 60 min (6 steps) on 16 vCPUs (Intel Xeon), summing to 6.2 h.", "r²SCAN relaxation in a fixed cell for the elastic constants, with its SCF unconverged, 10 runs (16 atoms, 605 k-points, spin-polarised): 32 to 80 min each on 16 vCPUs (Intel Xeon), summing to 8.8 h.", "r²SCAN relaxation in a fixed cell for the elastic constants, unconverged (16 atoms, 605 k-points, spin-polarised, 30 steps): 2.5 h on 16 vCPUs (Intel Xeon).", "r²SCAN single point for the elastic constants, 2 runs (16 atoms, 605 k-points, spin-polarised): 2.5 to 5.7 min each on 16 vCPUs (Intel Xeon).", "Together these used 299 vCPU-hours."]}}